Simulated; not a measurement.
{"formula": "Sr3Ir", "space_group": "Cmcm", "property": "Mössbauer parameters", "of": {"nucleus": "193Ir"}, "method": {"name": "r²SCAN+rVV10", "program": "dft", "known_error": "These runs use's own PAW data, which differ from the ground state's."}, "notes": ["Spin–orbit coupling is left out, which can move the gradients at and beside Ir. In our tests it moved some heavy elements' by next to nothing, and Bi's in Bi₂Se₃ by over half."], "structure": {"cell": {"a": 4.272, "b": 13.705, "c": 9.775}, "sites": [["Sr", "4c", 0, 0.0877, 0.25], ["Sr", "8f", 0, 0.3456, 0.071], ["Ir", "4c", 0, 0.7409, 0.25]], "relaxed_in": "r²SCAN+rVV10", "starting_structure": "a calculated one from the Open Quantum Materials Database"}, "values": {"sites": {"Ir": {"isomer_shift_mm_per_s": 2.16, "quadrupole_splitting_mm_per_s": -0.84, "Vzz_1e21_V_per_m2": -5.17, "asymmetry": 0.58, "Vzz_axis": "along c"}}}, "ground_state": {"method": "r²SCAN+rVV10", "program": "dft", "energy_above_hull_meV_per_atom": 39, "magnetic_order": null}, "notes_on_the_results": {"notes": ["The parameters are for atoms at rest. Velocities are for the γ ray of 73 keV. The splitting has the sign of eQVzz, for the ground level's tabulated quadrupole moment Q of +751 mb (Stone, IAEA, INDC(NDS)-0833, 2021).", "By Löwdin's projections in the DFT code, Ir's d orbitals hold 8.36 electrons, and dxy + dx²−y² − (dxz + dyz)/2 − dz² is +0.01, with z along the axis of Vzz. These counts move charge from anions to cations, so they compare only between sites with like neighbours, and to about 0.03 electron. A positive imbalance makes Vzz more positive, but uneven p orbitals, which aren't counted, often outweigh it.", "The isomer shift is against Ir metal, from the density at the nucleus by a straight line that is fitted to the measured shifts of 7 sites. So few sites make the known error itself unsure, and five of them are complex ions, which we calculated in salts of our own choice."]}, "run_times": {"this_property": ["r²SCAN+rVV10 single point with electric field gradients (8 atoms, 1,500 k-points): 93 s on 4 vCPUs (Intel Xeon).", "r²SCAN+rVV10 single point with electric field gradients on a coarser k-mesh as a check (8 atoms, 750 k-points): 60 s on 4 vCPUs (Intel Xeon).", "r²SCAN+rVV10 single point (8 atoms, 324 k-points): 11 s on 16 vCPUs (AMD EPYC).", "Together these used 13 vCPU-minutes."]}}